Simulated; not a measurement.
{"capacitor": "A film of polar (Pca2₁) Hf₀.₅Zr₀.₅O₂ (001), 8 cation planes thick, at the polar bulk's lattice, between Ta-ended TaN(111) electrodes, with 1/2 O removed and 1/2 N added for each outermost cation at the top face", "model": "It's a periodic stack at 0 K, which starts as one domain with abrupt, coherent interfaces, though the search may move their outermost anions. One slab of the electrode joins the film's top to the next image's bottom, which shorts the capacitor. The cell's area is 79.2 Å², each plane has 6 of the film's cations, and the electrodes are strained onto it. The alloy is one ordered arrangement, with the same composition in every layer, so its gap can differ from a random alloy's. Unless a change is named, the film starts stoichiometric, with each face ending in half of a plane of O, one for each outermost cation. Polarisation is counted from the cubic fluorite's, with every O kept between its two planes of cations.", "method": "Plane-wave PAW DFT in VASP 6.6.1 at 520 eV, with 2 irreducible k-points, Gaussian smearing of 0.15 eV and no spin. For each face the learned potential PET-MAD proposed structures, from a basin-hopping search of the registry and the outermost atoms' places, at one orientation of the electrode. Where it found several low ones, they were ranked by three DFT steps each, in a film of 6 cation planes whose middle was held as in the bulk. The whole stack's atoms and its third cell vector were then relaxed in r²SCAN+rVV10, with PET-MAD proposing the steps. Every other method is a single point on that structure. A barrier is the distance from the Fermi level to the film's band edge, extrapolated to its outermost cations along the straight line of the electrostatic potential at its middle's atoms, whose slope is the field. In a polar (001) fluorite that line is fitted with a tail from each face, which falls to 31% a plane, so its field is the one that the middle would have without the faces' distortions. r²SCAN+rVV10's edges are those of a crystal that repeats the film's middle, on a Γ-centred mesh and without spin–orbit coupling. Each other method's edges are those, moved by its difference from r²SCAN+rVV10 in the bulk. r²SCAN+rVV10, PBEsol, LDA and RPBE, whose gaps are too small, are each self-consistent in the whole stack, as is TASK, whose gap is wider. The values with HSE06's edges keep r²SCAN+rVV10's potential and Fermi level in the stack. The polarisation is the Berry phase of the crystal that repeats the middle, and the displacement field adds the electrons' response to the film's field, by PBEsol's optical permittivity. A layer's offset is null where it lacks a fifth or more of the bulk's anions. A contact is a pair within 1.2 times the sum of its covalent radii, and isn't a bond where anions lie between two metals.", "known_errors": "These ideal interfaces miss our marks against measured ones, which are rough, oxidised and full of defects. Our 52 barriers with HSE06's edges are a mean of 0.6 eV (28%) off, counting three that we couldn't calculate as wholly wrong, and their changes between electrodes 0.47 eV (94%), with 71% of signs right. In GaN the Fermi level always came out too near the valence band, by up to 1.2 eV. In our own tests, HSE06 in the whole stack differed from its edges alone by a mean of 0.15 eV, and by up to 0.7 (25%). An electrode twice as thick moved two stacks' barriers by up to 0.07 eV (3%), and Quantum ESPRESSO matched VASP's PBEsol barriers to a mean of 0.01 eV (under 1%). The barriers' changes on switching also miss our mark. Eight are a mean of 0.7 eV (130%) from measured ones, which is worse than guessing no change. SrRuO₃'s screening length on BaTiO₃ is 2.1 and 3.4 times two measured ones. An electrode twice as thick moved two stacks' changes by 0.05 eV (14 and 10%). The four built-in voltages that we checked against measurements were a mean of 1.3 V (about 190%) off, and two had the wrong sign. These energies have no measured values to be checked against. Faces of nearly the same energy can have very different barriers, and the search can miss a lower one. Between HfO₂, Hf₀.₅Zr₀.₅O₂ and ZrO₂ on one electrode, beyond the usual shift between those films, 30% of the barriers differed by over 0.25 eV (14% of their mean), and the worst by 2.5 eV, which can reverse the change on switching. So such a difference may come from the face that was found, and not from the film or electrode.", "numerical_checks": {"polarised_upwards": "The relaxation took 11 DFT points, and left a largest force of 0.019 eV/Å. With the faces' tails fitted, r²SCAN+rVV10's voltage across the film, as the top's barrier less the bottom's, is -0.77 V, where a plain line gives -0.81. A single point with spin ended with moments of up to 0.13 µB, on Zr, and an energy 0.009 eV a cell lower. A finer k-mesh moves PBEsol's barriers by up to 0.007 eV (0.2% of its gap), and the voltage across the film from -0.573 to -0.566 V (by 1%). Spin moves r²SCAN+rVV10's barriers by up to 0.032 eV (0.7% of its gap), and the voltage across the film from -0.769 to -0.731 V (by 5%).", "polarised_downwards": "The relaxation took 11 DFT points, and left a largest force of 0.028 eV/Å. With the faces' tails fitted, r²SCAN+rVV10's voltage across the film, as the top's barrier less the bottom's, is -0.49 V, where a plain line gives -0.32. A single point with spin ended with no moment over 0.05 µB. A finer k-mesh moves PBEsol's barriers by up to 0.011 eV (0.3% of its gap), and the voltage across the film from -0.427 to -0.429 V (by 1%)."}, "doubts": ["Some of these results are doubtful; see the notes after them."], "the_film's_bulk": {"lattice": "stress-free", "atoms_in_its_cell": 12, "that_cell's_r²SCAN+rVV10_edges_A": [5.245, 5.035, 5.057], "angles_deg": [90.0, 90.0, 90.0], "gaps_eV": {"r²SCAN+rVV10": 4.59, "PBEsol": 4.03, "LDA": 3.97, "RPBE": 4.14, "TASK": 5.33, "HSE06": 5.75}, "the_polar_phase's_r²SCAN+rVV10_polarisation_across_the_film_uC_per_cm2": 54.7, "its_PBEsol_optical_permittivity": 5.22}, "the_electrodes": {"crystal": "rock-salt TaN", "face": "Ta-ended TaN(111)", "r²SCAN+rVV10_bulk_a_b_c_A": [4.387, 4.387, 4.387], "principal_strains_to_fit_the_film_percent": [-2.4, -2.6], "atomic_planes": 7, "atoms_in_its_first_plane": {"Ta": 10}}, "on_switching": {"about": "Each polarity has its own lowest interfaces, so these include any change in their bonding or registry, which a real electrode may not follow. The effective screening length is ε₀ times the barrier's change over the displacement field's, and is negative where that bonding outweighs the imperfect screening.", "the_bottom_electrode": {"electron_barrier_with_the_polarisation_pointing_away_less_towards_it_eV": {"r²SCAN+rVV10": -0.91, "PBEsol": -0.83, "LDA": -0.83, "RPBE": -0.85, "TASK": -1.0, "the_methods_agree_in_sign": "yes", "PBEsol_on_a_finer_k-mesh": -0.83, "r²SCAN+rVV10_with_spin": -0.94}, "r²SCAN+rVV10_effective_screening_length_A": -0.077}, "the_top_electrode": {"electron_barrier_with_the_polarisation_pointing_away_less_towards_it_eV": {"r²SCAN+rVV10": 1.18, "PBEsol": 0.97, "LDA": 0.94, "RPBE": 1.05, "TASK": 1.47, "the_methods_agree_in_sign": "yes", "PBEsol_on_a_finer_k-mesh": 0.96, "r²SCAN+rVV10_with_spin": 1.17}, "r²SCAN+rVV10_effective_screening_length_A": 0.1}, "built-in_voltage_as_the_top's_electron_barrier_less_the_bottom's_interpolated_to_no_displacement_field_V": {"r²SCAN+rVV10": -0.65, "PBEsol": -0.51, "LDA": -0.49, "RPBE": -0.57, "TASK": -0.85, "the_methods_agree_in_sign": "yes"}, "mean_of_the_two_electron_barriers_upwards_less_downwards_eV": {"r²SCAN+rVV10": -1.04, "PBEsol": -0.9, "LDA": -0.88, "RPBE": -0.95, "TASK": -1.24, "the_methods_agree_in_sign": "yes"}, "energy_polarised_upwards_less_downwards_J_per_m2": {"r²SCAN+rVV10": 0.82, "PBEsol": 0.81, "LDA": 0.79, "RPBE": 0.78, "the_methods_agree_in_sign": "yes", "PBEsol_on_a_finer_k-mesh": 0.8, "r²SCAN+rVV10_with_spin": 0.82}, "r²SCAN+rVV10_voltage_on_the_top_electrode_that_would_make_both_equally_stable_to_first_order_V": -0.79}, "what_the_change_does": {"about": "These are against the same capacitor with no change. The changed face was searched afresh, so they include any change in its reconstruction or registry, which can outweigh a small change's own effect. The O goes to O₂ and the N comes from N₂ at 0 K, with no zero-point energy or correction of the molecule's binding.", "without_the_change": "It stays polar, with 112% of the bulk's polarisation across its middle.", "polarised_upwards": {"outcome": "It stays polar, with 84% of the bulk's polarisation across its middle.", "shift_of_the_top's_electron_barrier_eV": {"r²SCAN+rVV10": -1.68, "PBEsol": -1.4, "LDA": -1.37, "RPBE": -1.51, "TASK": -2.04, "the_methods_agree_in_sign": "yes"}, "energy_of_the_change_eV_for_each_atom_replaced": {"r²SCAN+rVV10": 2.29, "PBEsol": 2.12, "LDA": 2.1, "RPBE": 2.36, "the_methods_agree_in_sign": "yes", "PBEsol_on_a_finer_k-mesh": 2.11, "r²SCAN+rVV10_with_spin": 2.3}}, "polarised_downwards": {"outcome": "It stays polar, with 108% of the bulk's polarisation across its middle.", "shift_of_the_top's_electron_barrier_eV": {"r²SCAN+rVV10": 0.34, "PBEsol": 0.33, "LDA": 0.33, "RPBE": 0.33, "TASK": 0.36, "the_methods_agree_in_sign": "yes"}, "energy_of_the_change_eV_for_each_atom_replaced": {"r²SCAN+rVV10": 0.94, "PBEsol": 0.78, "LDA": 0.81, "RPBE": 1.08, "the_methods_agree_in_sign": "yes", "PBEsol_on_a_finer_k-mesh": 0.79, "r²SCAN+rVV10_with_spin": 0.95}}}, "polarised_upwards": {"outcome": "It stays polar, with 84% of the bulk's polarisation across its middle.", "between_the_outermost_cation_planes_A": 17.53, "barriers_at_the_bottom_and_top_eV": {"HSE06's edges on r²SCAN+rVV10's line-up": {"for_electrons": [1.37, 0.6], "for_holes": [4.38, 5.15]}, "r²SCAN+rVV10": {"for_electrons": [0.94, 0.18], "for_holes": [3.65, 4.42]}, "PBEsol": {"for_electrons": [0.76, 0.19], "for_holes": [3.26, 3.84]}, "LDA": {"for_electrons": [0.72, 0.19], "for_holes": [3.25, 3.79]}, "RPBE": {"for_electrons": [0.81, 0.16], "for_holes": [3.33, 3.98]}, "TASK": {"for_electrons": [1.2, 0.16], "for_holes": [4.12, 5.17]}, "PBEsol_on_a_finer_k-mesh": {"for_electrons": [0.76, 0.19], "for_holes": [3.27, 3.84]}, "r²SCAN+rVV10_with_spin": {"for_electrons": [0.91, 0.18], "for_holes": [3.68, 4.41]}}, "upward_field_in_the_film_MV_per_cm": {"r²SCAN+rVV10": -4.4, "PBEsol": -3.3, "LDA": -3.1, "RPBE": -3.7, "TASK": -6.0}, "r²SCAN+rVV10_in_the_middle": {"upward_polarisation_of_its_structure_at_no_field_uC_per_cm2": 45.7, "upward_displacement_field_uC_per_cm2": 43.7, "strain_across_the_film_percent": 0.2}, "r²SCAN+rVV10_cation_planes_from_the_bottom": {"height_A": [0.0, 2.49, 5.03, 7.56, 10.09, 12.63, 15.19, 17.53], "cations'_offset_above_their_layer's_anions_A": [null, 0.23, 0.24, 0.25, 0.25, 0.24, 0.23, null], "that_offset_in_the_bulk_A": [0.29, 0.29, 0.29, 0.29, 0.29, 0.29, 0.29, 0.29], "states_at_the_Fermi_level_per_eV_and_cation": [0.27, 0.015, 0.0019, 0.00067, 0.0032, 0.033, 0.077, 0.32], "nearest_phase_of_each_pair_of_neighbouring_layers": ["polar upwards", "polar upwards", "polar upwards", "polar upwards", "polar upwards", "polar upwards", "polar upwards, but distorted"], "cations'_mean_Bader_charge_e": [2.26, 2.66, 2.67, 2.67, 2.67, 2.66, 2.64, 2.08]}, "r²SCAN+rVV10_interfaces": {"bottom": {"outermost_cations_to_the_electrode's_first_plane_A": 2.78, "that_plane's_buckling_A": 0.12, "outermost_non-metals'_heights_beyond_those_cations_A": {"O": [1.43, 1.47, 1.47, 1.48, 1.48, 1.57]}, "contacts_from_the_film_to_the_electrode": [{"pair": "O–Ta", "per_nm2": 22.7, "shortest_and_mean_A": [2.12, 2.18]}, {"pair": "Zr–Ta", "per_nm2": 13.9, "shortest_and_mean_A": [2.88, 3.43]}, {"pair": "Hf–Ta", "per_nm2": 13.9, "shortest_and_mean_A": [2.93, 3.52]}], "Bader_charge_of_the_electrode's_nearer_half_e_per_nm2": 4.94, "outermost_non-metals'_mean_Bader_charges_e": {"O": -1.35}, "search": "PET-MAD relaxed 192 structures, and DFT tried 3. In J/m² over the chosen one they had 0.03, 0.00, 0.03 in r²SCAN+rVV10, roughly, and -0.04, 0.00, 0.06 on PET-MAD."}, "top": {"outermost_cations_to_the_electrode's_first_plane_A": 2.6, "that_plane's_buckling_A": 0.29, "outermost_non-metals'_heights_beyond_those_cations_A": {"N": [1.19, 1.25, 1.25], "O": [1.22, 1.44, 1.45]}, "contacts_from_the_film_to_the_electrode": [{"pair": "O–Ta", "per_nm2": 11.4, "shortest_and_mean_A": [2.08, 2.15]}, {"pair": "N–Ta", "per_nm2": 11.4, "shortest_and_mean_A": [2.12, 2.21]}, {"pair": "Zr–Ta", "per_nm2": 16.4, "shortest_and_mean_A": [2.88, 3.48]}, {"pair": "Hf–Ta", "per_nm2": 12.6, "shortest_and_mean_A": [2.92, 3.21]}], "the_film_is_reconstructed_here": "Its atoms under the outermost cations lie up to 0.7 Å from the bulk's sites.", "Bader_charge_of_the_electrode's_nearer_half_e_per_nm2": 4.98, "outermost_non-metals'_mean_Bader_charges_e": {"N": -1.73, "O": -1.34}, "search": "PET-MAD relaxed 192 structures, and DFT tried 3. In J/m² over the chosen one they had 0.06, 0.00, 0.07 in r²SCAN+rVV10, roughly, and -0.10, 0.00, 0.06 on PET-MAD."}}, "r²SCAN+rVV10_structure": {"formula": "O93Hf24Zr24N33Ta40", "cell_A": [[5.245, 0.0, 0.0], [0.005, 15.105, 0.0], [0.544, 6.631, 31.042]], "only_these_atoms_are_printed": "those from 0.7 Å inside the outermost cations' planes to 3.7 Å outside", "atoms_x_y_z_A": "Ta 3.39 7.86 -2.84; Ta 0.72 9.36 -2.83; Ta 3.30 10.87 -2.82; Ta 0.75 6.42 -2.81; Ta 3.31 4.90 -2.79; Ta 0.75 3.34 -2.78; Ta 0.76 0.34 -2.77; Ta 3.39 1.89 -2.76; Ta 0.70 12.41 -2.75; Ta 3.36 13.90 -2.71; O 4.19 9.40 -1.57; O 4.29 6.34 -1.48; O 1.52 10.86 -1.48; O 4.17 12.26 -1.47; O 1.49 4.89 -1.47; O 4.21 3.53 -1.43; Zr 2.50 2.31 -0.05; Zr 2.54 12.48 -0.05; Zr 2.59 7.41 -0.03; Hf 5.15 14.96 -0.01; Hf 5.13 4.85 0.03; Hf 0.05 9.89 0.11; Zr 2.75 10.05 17.39; Hf 4.88 2.12 17.52; Hf 5.03 12.62 17.53; Hf 5.09 7.20 17.56; Zr 2.43 5.21 17.56; Zr 2.41 14.96 17.61; N 4.20 5.50 18.71; O 1.50 12.83 18.75; N 1.54 6.92 18.78; N 4.04 11.24 18.78; O 1.61 3.96 18.96; O 1.44 9.98 18.97; Ta 0.59 14.50 19.95; Ta 3.23 12.93 20.00; Ta 3.29 7.01 20.06; Ta 3.40 3.97 20.13; Ta 0.66 5.47 20.14; Ta 3.25 0.99 20.16; Ta 0.68 8.40 20.17; Ta 0.58 11.43 20.18; Ta 0.75 2.49 20.19; Ta 3.19 9.97 20.24"}}, "polarised_downwards": {"outcome": "It stays polar, with 108% of the bulk's polarisation across its middle.", "between_the_outermost_cation_planes_A": 17.61, "barriers_at_the_bottom_and_top_eV": {"HSE06's edges on r²SCAN+rVV10's line-up": {"for_electrons": [2.27, 1.78], "for_holes": [3.51, 4.0]}, "r²SCAN+rVV10": {"for_electrons": [1.85, 1.36], "for_holes": [2.77, 3.26]}, "PBEsol": {"for_electrons": [1.59, 1.16], "for_holes": [2.46, 2.89]}, "LDA": {"for_electrons": [1.55, 1.12], "for_holes": [2.45, 2.88]}, "RPBE": {"for_electrons": [1.66, 1.21], "for_holes": [2.5, 2.96]}, "TASK": {"for_electrons": [2.21, 1.63], "for_holes": [3.15, 3.72]}, "PBEsol_on_a_finer_k-mesh": {"for_electrons": [1.58, 1.15], "for_holes": [2.47, 2.9]}}, "upward_field_in_the_film_MV_per_cm": {"r²SCAN+rVV10": -2.8, "PBEsol": -2.4, "LDA": -2.4, "RPBE": -2.6, "TASK": -3.3}, "r²SCAN+rVV10_in_the_middle": {"upward_polarisation_of_its_structure_at_no_field_uC_per_cm2": -59.1, "upward_displacement_field_uC_per_cm2": -60.4, "strain_across_the_film_percent": -0.3}, "r²SCAN+rVV10_cation_planes_from_the_bottom": {"height_A": [0.0, 2.51, 5.01, 7.53, 10.06, 12.58, 15.11, 17.61], "cations'_offset_above_their_layer's_anions_A": [null, -0.31, -0.32, -0.31, -0.31, -0.31, -0.29, null], "that_offset_in_the_bulk_A": [-0.29, -0.29, -0.29, -0.29, -0.29, -0.29, -0.29, -0.29], "states_at_the_Fermi_level_per_eV_and_cation": [0.22, 0.0098, 0.00085, 6.4e-05, 3.2e-05, 0.00032, 0.0065, 0.08], "cations'_mean_Bader_charge_e": [2.16, 2.66, 2.67, 2.67, 2.67, 2.67, 2.67, 2.44]}, "r²SCAN+rVV10_interfaces": {"bottom": {"outermost_cations_to_the_electrode's_first_plane_A": 2.55, "that_plane's_buckling_A": 0.43, "outermost_non-metals'_heights_beyond_those_cations_A": {"O": [0.25, 0.29, 0.52, 0.56, 1.0, 1.01]}, "contacts_from_the_film_to_the_electrode": [{"pair": "O–Ta", "per_nm2": 10.1, "shortest_and_mean_A": [2.0, 2.12]}, {"pair": "Hf–Ta", "per_nm2": 15.1, "shortest_and_mean_A": [2.9, 3.35]}, {"pair": "Zr–Ta", "per_nm2": 16.4, "shortest_and_mean_A": [2.92, 3.37]}], "Bader_charge_of_the_electrode's_nearer_half_e_per_nm2": 1.36, "outermost_non-metals'_mean_Bader_charges_e": {"O": -1.32}, "search": "PET-MAD relaxed 192 structures, and DFT tried 4. In J/m² over the chosen one they had 0.05, 0.47, 0.44, 0.00 in r²SCAN+rVV10, roughly, and -0.09, -0.09, -0.05, 0.00 on PET-MAD."}, "top": {"outermost_cations_to_the_electrode's_first_plane_A": 2.86, "that_plane's_buckling_A": 0.31, "outermost_non-metals'_heights_beyond_those_cations_A": {"N": [1.46, 1.48, 1.57], "O": [1.63, 1.64, 1.68]}, "contacts_from_the_film_to_the_electrode": [{"pair": "O–Ta", "per_nm2": 11.4, "shortest_and_mean_A": [2.12, 2.17]}, {"pair": "N–Ta", "per_nm2": 11.4, "shortest_and_mean_A": [2.14, 2.18]}, {"pair": "Zr–N", "per_nm2": 1.3, "shortest_and_mean_A": [2.28, 2.28]}, {"pair": "Hf–N", "per_nm2": 1.3, "shortest_and_mean_A": [2.53, 2.53]}, {"pair": "Zr–Ta", "per_nm2": 12.6, "shortest_and_mean_A": [2.98, 3.48]}, {"pair": "Hf–Ta", "per_nm2": 12.6, "shortest_and_mean_A": [2.99, 3.55]}], "Bader_charge_of_the_electrode's_nearer_half_e_per_nm2": 5.27, "outermost_non-metals'_mean_Bader_charges_e": {"N": -1.7, "O": -1.32}, "search": "Of 192 structures relaxed on PET-MAD, no other was distinct and low enough to try in DFT."}}, "r²SCAN+rVV10_structure": {"formula": "O93Hf24Zr24N33Ta40", "cell_A": [[5.245, 0.0, 0.0], [0.005, 15.105, 0.0], [2.185, -2.743, 30.909]], "only_these_atoms_are_printed": "those from 0.7 Å inside the outermost cations' planes to 3.7 Å outside", "atoms_x_y_z_A": "Ta 0.98 1.49 -2.69; Ta 3.54 5.96 -2.68; Ta 3.76 15.08 -2.67; Ta 1.08 7.51 -2.65; Ta 1.07 10.47 -2.61; Ta 1.10 13.54 -2.54; Ta 3.57 8.99 -2.52; Ta 3.72 12.02 -2.51; Ta 3.40 2.99 -2.35; Ta 0.74 4.43 -2.26; O 0.90 8.98 -1.01; O 3.69 13.83 -1.00; O 1.13 13.81 -0.56; O 3.57 8.71 -0.52; O 3.27 3.10 -0.29; O 0.70 4.34 -0.25; Zr 2.42 0.24 -0.09; Hf 5.09 7.42 -0.03; Zr 2.47 10.30 -0.01; Zr 2.63 5.06 0.02; Hf 5.19 2.45 0.03; Hf 4.99 12.50 0.08; O 1.91 9.11 16.91; O 4.50 13.56 16.94; Zr 2.76 2.52 17.56; Zr 2.88 7.44 17.57; Hf 0.25 10.08 17.58; Hf 0.33 0.05 17.61; Hf 0.14 5.11 17.61; Zr 2.66 12.57 17.75; N 4.29 6.40 19.07; N 1.57 1.58 19.10; N 1.57 10.87 19.18; O 4.27 9.41 19.24; O 4.24 0.18 19.26; O 4.08 12.30 19.30; N 1.56 13.79 19.34; Ta 3.41 4.83 20.29; Ta 0.74 3.23 20.35; Ta 0.75 6.32 20.40; Ta 3.31 1.75 20.45; Ta 3.41 7.80 20.47; Ta 0.74 9.33 20.51; Ta 3.28 10.78 20.53; Ta 0.73 0.27 20.57; Ta 0.67 12.28 20.57; Ta 3.35 13.86 20.60"}}, "notes_on_the_results": {"doubts": ["With the film polarised upwards, the bottom electrode's plane 1, counted from the film, slid over the next by 1.7 Å, out of its crystal's stacking.", "With the film polarised upwards, in r²SCAN+rVV10 a band edge at a face is within 0.3 eV of the Fermi level or past it, so carriers may spill into the film and screen it more than they would with the true gap.", "With the film polarised upwards, the top face's electron barrier hardly rises from PBEsol to r²SCAN+rVV10, though the gap does, so electrons in the film probably pin it, and its value with HSE06's edges may be too high.", "With the film polarised downwards, the top electrode's plane 2, counted from the film, rearranged, with atoms 0.7 Å (rms) from its crystal's sites.", "In the capacitor that it's compared with, the bottom electrode's plane 1, counted from the film, slid over the next by 1.7 Å, out of its crystal's stacking."]}, "run_times": ["r²SCAN+rVV10 relaxation of the film's bulk crystal in VASP (12 atoms): 974 s on 32 vCPUs (AMD EPYC).", "r²SCAN+rVV10, PBEsol, LDA, RPBE, TASK band edges of the film's bulk crystal in VASP (12 atoms): 110 s on 32 vCPUs (AMD EPYC).", "HSE06 band edges of the film's bulk crystal in VASP (12 atoms): 2,856 s on 32 vCPUs (AMD EPYC).", "r²SCAN+rVV10 Berry phases and PBEsol optical permittivity of the film's bulk crystal in VASP (12 atoms): 1,084 s on 32 vCPUs (AMD EPYC).", "r²SCAN+rVV10 relaxation of an electrode's bulk crystal in VASP (8 atoms): 528 s on 16 vCPUs (AMD EPYC).", "r²SCAN+rVV10 relaxation and single points of a molecule in VASP, 2 runs (2 atoms): 178 to 313 s each on 16 vCPUs (AMD EPYC).", "search for an interface's structure with the learned potential PET-MAD, 4 runs (142 atoms): 635 to 1,066 s each on 32 vCPUs (AMD EPYC, Intel Xeon).", "first relaxation of a capacitor with the learned potential PET-MAD, 12 runs (178 to 214 atoms): 24 to 48 s each on 8 vCPUs (AMD EPYC, Intel Xeon).", "r²SCAN+rVV10 relaxation of a capacitor in VASP, with steps from PET-MAD, 14 runs (178 to 214 atoms): 1,936 to 7,911 s each on 32 vCPUs (AMD EPYC, Intel Xeon).", "r²SCAN+rVV10 single point of a capacitor in VASP, with Bader charges by critic2, 3 runs (214 atoms): 1,119 to 1,793 s each on 32 vCPUs (AMD EPYC, Intel Xeon).", "PBEsol, LDA, RPBE single points of a capacitor in VASP, 3 runs (214 atoms): 1,831 to 2,352 s each on 32 vCPUs (AMD EPYC, Intel Xeon).", "PBEsol single point of a capacitor in VASP, 3 runs (214 atoms): 1,521 to 2,439 s each on 32 vCPUs (AMD EPYC, Intel Xeon).", "r²SCAN+rVV10 single point of a capacitor with spin in VASP, 3 runs (214 atoms): 3,467 to 5,443 s each on 32 vCPUs (AMD EPYC, Intel Xeon).", "TASK single point of a capacitor in VASP, 3 runs (214 atoms): 1,221 to 2,420 s each on 32 vCPUs (AMD EPYC, Intel Xeon).", "r²SCAN+rVV10 band edges and Berry phase of a crystal that repeats the film's middle in VASP, 3 runs (12 atoms): 102 to 333 s each on 32 vCPUs (AMD EPYC, Intel Xeon)."]}